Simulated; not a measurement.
{"formula": "Be2SiO4", "space_group": "R-3", "property": "the elastic constants, and the bulk, shear and Young's moduli", "method": {"name": "small strains, starting from the crystal as relaxed in MS2", "program": "VASP 6.6.1", "run_in": "MS2", "as_run": ["VASP strained the relaxed crystal, in MS2."], "in_general": "The cell is strained slightly along each independent direction, its atoms are relaxed, and the elastic constants are read from the stresses, in the ground state's own method and magnetic order. The moduli are Hill's means for a dense polycrystal at 0 K. They say how a perfect crystal gives at first, and nothing of when it yields or breaks. Our DFT code, VASP or ABINIT gives the forces and stresses, and our own scripts fit the constants to them. Outside our DFT code they also relax the atoms, and they correct VASP's stress for its cutoff."}, "notes": ["VASP strained the relaxed crystal, in MS2."], "structure": {"cell": {"a": 12.458, "c": 8.229}, "sites": [["Be", "18f", 0.016, 0.2102, 0.4156], ["Be", "18f", 0.0178, 0.2119, 0.0844], ["Si", "18f", 0.0163, 0.2119, 0.7499], ["O", "18f", 0.0003, 0.6674, 0.5834], ["O", "18f", 0.087, 0.2089, 0.5844], ["O", "18f", 0.0882, 0.2095, 0.2497], ["O", "18f", 0.0882, 0.21, 0.9155]], "relaxed_in": "MS2", "starting_structure": "a measured one from the Crystallography Open Database"}, "values": {"bulk_modulus_in_GPa": 190, "shear_modulus_in_GPa": 102, "Young's_modulus_in_GPa": 260}, "notes_on_the_results": {"notes": ["Elastic constants in GPa (atoms relaxed under strains of about 1%, x along a and y in the plane of a and b): C₁₁ = 331, C₁₂ = 140, C₁₃ = 91.4, C₃₃ = 400, C₄₄ = 89.2, C₁₄ = 0.2, C₁₅ = −0.1.", "A polycrystal, by Hill's mean: bulk modulus 190 GPa, shear modulus 102 GPa, Young's modulus 260 GPa, Poisson's ratio 0.27."]}, "run_times": {"this_calculation": ["The learned potential PET-OMat, finite-difference Hessian to precondition DFT's relaxation, 5 runs (42 atoms): 15 to 23 s each on 4 vCPUs (AMD EPYC), summing to 1.7 min.", "VASP, MS2 relaxation in a fixed cell for the elastic constants, 4 runs (42 atoms, 4×4×4 k-mesh, 3 steps): 7.8 to 14 min each on 32 vCPUs (AMD EPYC), summing to 45 min.", "VASP, MS2 relaxation in a fixed cell for the elastic constants (42 atoms, 4×4×4 k-mesh, 2 steps): 4.4 min on 16 vCPUs (AMD EPYC).", "Together these used 25 vCPU-hours."]}}